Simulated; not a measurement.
{"material": "amorphous SiO₂/largely crystalline HfO₂ with an oxide layer of 75% Tc and 25% Ge", "family": "dipole layers between amorphous silica and largely crystalline hafnia", "design": {"dopant": "Ge", "codopant": "Tc", "share": 75}, "added_cations_1e14_per_cm2": {"Ge": 1.81, "Tc": 5.44}, "method": "Learned potentials made this structure. NEP89 quenched the two films, and PET-MAD relaxed them, and then, with every mass set to 25 u, melted the middle of the stack at 5000 K, held it at 3200 K for 4.5 ps, cooled it to 1400 K in 9 ps and then to 100 K, and relaxed it. r²SCAN at 500 eV (PAW, Γ point, dipole correction) then relaxed it for up to 12 steps, towards 0.12 eV/Å. Atoms tagged 0 stayed where the potentials put them, and those tagged 2 moved as one body. The undoped stacks' and crystalline oxides' values were calculated beforehand in the DFT code, with the same PAW files. A threshold shift is the vacuum step of a blank, which is the same stack with a layer of HfO₂, less this stack's. In trials with Tc alone, no chain of bonds joined the silica to the hafnia in 8 of 11 cells. The shift of such a cell is that of two separate faces with the oxide between them, and not of a bonded gate stack.", "check_against_measurements": "This method missed its check: for six elements, differences between mean shifts were 0.32 V off, where 0.25 was allowed and predicting no change gives 0.44. That supports a large change's direction, and not its size. The other quantities are unchecked. No measured shift was compared for Ge. No measured shift was compared for Tc.", "limits": "There is no silicon channel, gate metal or fixed charge, and the layer was put at the interface by hand. The potentials have no explicit long-range electrostatics. PET-MAD's energies favour large dipoles more than r²SCAN's do, so it probably exaggerates differences between layers. The slab's free faces can set its gap. The melt's height is fixed by an assumed volume for each oxide, which the added thickness mostly repeats.", "note": "This is one small glass. Its step scatters from glass to glass by 0.6 to 1.2 V, depending on the layer, so only the mean of many is a prediction. A state's shares are as the DFT code divides it among the atoms, and another division would give other shares.", "zero_of_the_shifts": "The blank only adds HfO₂ to HfO₂, which should shift nothing, yet its vacuum step lies 0.26 ± 0.05 V from that of the stack with no layer, for an unknown cause. So the zero of these shifts is unsure by about that much, and those from the blank were mostly more negative than the measured ones.", "r2SCAN": {"vacuum_step_hafnia_less_silica_eV": -0.761, "slab_gap_eV": 1.251, "highest_filled_state_shares": {"Si": 0.0, "O": 0.94, "Hf": 0.05, "Tc": 0.0, "Ge": 0.0}, "lowest_empty_state_shares": {"Si": 0.0, "O": 0.46, "Hf": 0.03, "Tc": 0.51, "Ge": 0.0}, "threshold_shift_V": -0.48, "largest_force_left_eV_per_angstrom": 0.117, "dopants": {"Ge": {"effective_coordination_number": 4.01, "oxygen_bond_angstrom": 1.752, "share_of_its_oxygens_on_Si": 0.43, "share_of_its_oxygens_on_Hf": 0.29}, "Tc": {"effective_coordination_number": 3.92, "oxygen_bond_angstrom": 1.723, "share_of_its_oxygens_on_Si": 0.08, "share_of_its_oxygens_on_Hf": 0.42}}, "Si_O_Si_bridges": 45, "oxygens_on_one_Si": 6, "O_O_bonds": 0}, "structure_from_the_learned_potentials": {"cell_angstrom": [10.5, 10.5, 32.0], "elements": "Si Si O O O O Si Si O Si Si Si O O Si O O O O O Si Si Si O Si Si O O Si Si O Si O O O O O Si Si O O O O O O O O O O O Si O Si O O O Si O O O Si O O O O O O O O Si Si O O O O O Hf Hf Hf O O O Hf O O O O O Hf O Hf O Hf O O O O Hf O O Hf O Hf Hf Hf O O Hf Hf O Hf O O O O O Hf O O O O O Hf Hf Hf O Hf O Hf O O O O O O Hf O O O O O Hf O Hf O O Tc Tc Tc Tc O O Tc Ge O O O O O O O O O Tc O O O O O O Ge O O O O O O", "tags": "111011101000100000101010100111110001000011100110010010100101111001100101112111111212122221212121122212221112112222121112212121122211112222221121111111111111111111111111111111111", "positions_angstrom": [[2.154, 0.678, 13.425], [8.064, 1.137, 9.444], [2.46, 5.849, 9.839], [2.651, 1.291, 7.445], [3.086, 9.867, 13.349], [5.332, 8.554, 12.324], [3.746, 8.556, 12.63], [8.625, 1.405, 6.335], [7.675, 7.378, 12.893], [2.862, 2.906, 7.375], [1.826, 6.92, 8.728], [10.411, 3.842, 6.286], [5.642, 6.126, 14.563], [6.499, 3.457, 7.609], [7.624, 4.631, 7.653], [4.256, 3.054, 6.454], [7.015, 5.874, 6.829], [8.949, 10.359, 5.913], [6.305, 2.158, 12.854], [7.37, 8.236, 5.787], [0.365, 1.031, 10.98], [3.783, 0.12, 7.482], [3.588, 4.619, 9.985], [3.461, 9.398, 6.451], [6.922, 8.498, 12.018], [7.291, 8.768, 8.993], [8.755, 1.414, 7.978], [1.769, 0.776, 15.044], [0.024, 3.643, 12.079], [6.781, 4.077, 10.161], [0.539, 2.654, 10.891], [4.043, 6.042, 14.531], [2.096, 7.242, 5.582], [6.136, 8.044, 8.103], [7.091, 1.838, 5.849], [9.184, 2.988, 12.801], [9.135, 4.276, 7.198], [0.604, 6.722, 6.069], [6.324, 7.329, 6.64], [3.176, 3.6, 8.834], [3.015, 2.03, 13.143], [0.777, 0.617, 12.543], [7.214, 2.452, 9.983], [7.843, 4.937, 9.216], [9.776, 2.42, 5.704], [7.311, 8.135, 10.481], [1.454, 8.391, 9.273], [1.421, 3.504, 6.868], [3.222, 7.095, 7.905], [9.715, 5.031, 11.742], [3.409, 7.758, 6.427], [8.639, 8.682, 8.034], [8.396, 4.448, 12.605], [4.869, 7.239, 5.918], [3.472, 6.088, 16.048], [10.0, 7.893, 5.804], [8.78, 8.806, 6.386], [1.546, 0.283, 10.156], [7.026, 10.352, 9.241], [7.073, 4.469, 11.695], [2.841, 3.645, 12.908], [3.443, 7.236, 13.54], [3.328, 3.981, 11.429], [5.224, 0.85, 7.258], [3.758, 9.966, 8.943], [1.257, 3.941, 13.07], [5.246, 4.652, 9.886], [0.204, 5.249, 5.449], [0.657, 6.54, 7.687], [2.492, 9.485, 9.894], [5.748, 2.313, 6.737], [9.346, 0.734, 10.436], [1.008, 9.631, 22.804], [2.799, 3.862, 18.74], [7.834, 2.554, 26.546], [8.839, 2.519, 22.729], [7.404, 5.931, 21.189], [4.775, 4.109, 22.406], [7.276, 9.461, 21.172], [6.11, 4.271, 20.945], [0.618, 7.959, 20.721], [2.584, 6.059, 26.54], [9.949, 7.817, 22.435], [10.276, 2.557, 26.489], [8.926, 1.227, 17.555], [7.836, 6.053, 26.541], [2.577, 9.558, 26.543], [10.229, 7.81, 24.532], [8.98, 7.806, 26.118], [2.193, 6.518, 18.983], [6.394, 9.554, 25.018], [0.847, 2.644, 22.857], [8.981, 0.803, 26.121], [0.885, 6.201, 22.792], [7.507, 4.301, 24.729], [8.847, 6.084, 22.674], [2.902, 9.752, 19.801], [3.728, 0.805, 26.119], [4.98, 0.804, 24.534], [7.509, 0.802, 24.733], [2.291, 5.321, 17.422], [4.98, 7.803, 24.532], [3.728, 7.807, 26.116], [3.73, 4.306, 26.12], [10.047, 4.299, 22.41], [8.942, 9.686, 22.373], [9.236, 1.507, 20.549], [1.144, 6.059, 25.013], [10.179, 0.97, 22.44], [6.148, 6.021, 22.876], [6.394, 6.053, 25.018], [7.508, 7.806, 24.731], [4.98, 4.305, 24.536], [10.231, 0.805, 24.533], [7.044, 2.719, 18.964], [10.277, 6.058, 26.486], [2.01, 2.931, 20.244], [1.984, 3.35, 16.306], [6.166, 2.688, 22.917], [2.258, 7.81, 24.724], [2.259, 0.809, 24.727], [2.626, 1.072, 17.798], [6.393, 2.551, 25.019], [7.354, 2.563, 21.296], [1.141, 9.559, 25.013], [6.144, 9.246, 22.863], [4.919, 7.643, 22.432], [10.272, 9.559, 26.488], [1.144, 2.558, 25.015], [2.583, 2.558, 26.544], [0.598, 5.614, 16.385], [3.492, 2.954, 21.502], [3.009, 8.19, 21.858], [3.735, 0.27, 22.125], [5.019, 9.554, 26.486], [8.981, 4.303, 26.116], [5.025, 2.554, 26.492], [5.026, 6.058, 26.492], [7.829, 9.555, 26.551], [2.259, 4.308, 24.729], [8.217, 6.658, 16.013], [9.801, 8.277, 19.154], [10.23, 4.304, 24.53], [2.031, 6.4, 20.972], [5.868, 4.092, 16.852], [8.592, 9.854, 19.512], [6.806, 0.753, 13.629], [7.337, 8.823, 16.785], [9.824, 0.901, 18.907], [7.12, 4.099, 17.959], [5.461, 0.137, 14.416], [3.751, 5.85, 21.866], [2.687, 1.785, 16.277], [7.302, 6.61, 14.443], [8.647, 4.299, 20.904], [8.604, 7.645, 20.743], [8.109, 5.066, 14.048], [3.635, 4.572, 13.945], [6.721, 10.358, 17.04], [6.52, 7.872, 17.904], [1.016, 4.536, 20.865], [6.094, 7.687, 20.822], [1.276, 0.88, 21.008], [2.479, 9.968, 21.409], [9.065, 8.858, 17.146], [7.978, 1.104, 14.779], [0.415, 10.04, 18.621], [7.438, 10.017, 12.39], [3.06, 8.671, 11.168], [6.887, 8.448, 15.105], [9.474, 5.789, 16.859], [4.294, 1.978, 15.893], [9.548, 6.466, 18.448], [6.642, 0.759, 20.875], [0.487, 2.23, 18.856], [8.714, 4.145, 17.116], [7.021, 5.515, 18.908]]}, "structure_after_r2SCAN": {"cell_angstrom": [10.5, 10.5, 32.0], "elements": "Si Si O O O O Si Si O Si Si Si O O Si O O O O O Si Si Si O Si Si O O Si Si O Si O O O O O Si Si O O O O O O O O O O O Si O Si O O O Si O O O Si O O O O O O O O Si Si O O O O O Hf Hf Hf O O O Hf O O O O O Hf O Hf O Hf O O O O Hf O O Hf O Hf Hf Hf O O Hf Hf O Hf O O O O O Hf O O O O O Hf Hf Hf O Hf O Hf O O O O O O Hf O O O O O Hf O Hf O O Tc Tc Tc Tc O O Tc Ge O O O O O O O O O Tc O O O O O O Ge O O O O O O", "tags": "111011101000100000101010100111110001000011100110010010100101111001100101112111111212122221212121122212221112112222121112212121122211112222221121111111111111111111111111111111111", "positions_angstrom": [[2.121, 0.797, 13.45], [8.055, 1.149, 9.441], [2.452, 5.851, 9.835], [2.651, 1.291, 7.445], [3.037, 9.975, 13.395], [5.242, 8.644, 12.283], [3.663, 8.662, 12.649], [8.625, 1.405, 6.335], [7.543, 7.432, 12.906], [2.862, 2.906, 7.375], [1.826, 6.92, 8.728], [10.411, 3.842, 6.286], [5.501, 6.308, 14.769], [6.499, 3.457, 7.609], [7.624, 4.631, 7.653], [4.256, 3.054, 6.454], [7.015, 5.874, 6.829], [8.949, 10.359, 5.913], [6.534, 2.293, 12.85], [7.37, 8.236, 5.787], [0.356, 1.114, 10.96], [3.783, 0.12, 7.482], [3.587, 4.628, 9.981], [3.461, 9.398, 6.451], [6.829, 8.55, 11.996], [7.291, 8.768, 8.993], [8.755, 1.414, 7.978], [1.632, 0.942, 15.038], [-0.008, 3.728, 12.106], [6.774, 4.085, 10.153], [0.485, 2.747, 10.895], [3.896, 6.179, 14.605], [2.096, 7.242, 5.582], [6.136, 8.044, 8.103], [7.091, 1.838, 5.849], [9.18, 3.066, 12.867], [9.135, 4.276, 7.198], [0.604, 6.722, 6.069], [6.324, 7.329, 6.64], [3.176, 3.6, 8.834], [3.008, 2.142, 13.208], [0.784, 0.725, 12.516], [7.195, 2.459, 9.972], [7.843, 4.937, 9.216], [9.776, 2.42, 5.704], [7.27, 8.143, 10.484], [1.458, 8.408, 9.242], [1.421, 3.504, 6.868], [3.222, 7.095, 7.905], [9.661, 5.112, 11.808], [3.409, 7.758, 6.427], [8.639, 8.682, 8.034], [8.341, 4.493, 12.643], [4.869, 7.239, 5.918], [3.164, 6.263, 16.046], [10.0, 7.893, 5.804], [8.78, 8.806, 6.386], [1.509, 0.349, 10.103], [7.026, 10.352, 9.241], [7.061, 4.509, 11.674], [2.833, 3.75, 12.929], [3.368, 7.348, 13.553], [3.34, 4.016, 11.438], [5.224, 0.85, 7.258], [3.758, 9.966, 8.943], [1.246, 4.04, 13.062], [5.242, 4.66, 9.868], [0.204, 5.249, 5.449], [0.657, 6.54, 7.687], [2.451, 9.536, 9.875], [5.748, 2.313, 6.737], [9.334, 0.784, 10.442], [0.343, 10.094, 22.854], [2.223, 4.097, 18.881], [7.155, 3.062, 26.595], [8.178, 3.008, 22.789], [6.746, 6.426, 21.237], [4.127, 4.619, 22.472], [6.618, 9.953, 21.219], [5.449, 4.774, 20.991], [0.008, 8.423, 20.735], [1.905, 6.566, 26.588], [9.312, 8.296, 22.473], [9.597, 3.064, 26.538], [8.292, 1.678, 17.615], [7.157, 6.56, 26.59], [1.898, 10.065, 26.592], [9.55, 8.317, 24.581], [8.302, 8.314, 26.168], [1.818, 6.826, 19.045], [5.715, 10.061, 25.067], [0.186, 3.141, 22.832], [8.302, 1.311, 26.17], [0.222, 6.693, 22.839], [6.828, 4.808, 24.778], [8.174, 6.594, 22.725], [2.293, 10.195, 19.868], [3.049, 1.313, 26.168], [4.301, 1.312, 24.583], [6.83, 1.309, 24.782], [2.008, 5.561, 17.535], [4.301, 8.311, 24.581], [3.049, 8.314, 26.165], [3.051, 4.814, 26.169], [9.387, 4.813, 22.456], [8.293, 10.162, 22.404], [8.6, 1.994, 20.598], [0.465, 6.566, 25.062], [9.481, 1.452, 22.496], [5.491, 6.53, 22.925], [5.715, 6.56, 25.066], [6.829, 8.313, 24.78], [4.301, 4.812, 24.585], [9.552, 1.313, 24.582], [6.449, 3.181, 19.076], [9.598, 6.566, 26.535], [1.326, 3.363, 20.437], [2.024, 3.592, 16.241], [5.503, 3.197, 22.967], [1.579, 8.317, 24.773], [1.58, 1.316, 24.776], [2.105, 1.345, 17.835], [5.714, 3.059, 25.068], [6.693, 3.058, 21.359], [0.462, 10.066, 25.062], [5.494, 9.74, 22.902], [4.276, 8.139, 22.487], [9.593, 10.066, 26.537], [0.466, 3.065, 25.064], [1.904, 3.065, 26.593], [0.242, 5.623, 16.658], [2.822, 3.438, 21.651], [2.335, 8.673, 21.946], [3.043, 0.766, 22.186], [4.34, 10.061, 26.535], [8.302, 4.81, 26.165], [4.346, 3.061, 26.541], [4.348, 6.565, 26.541], [7.15, 10.062, 26.6], [1.58, 4.815, 24.778], [8.128, 6.963, 15.888], [9.164, 8.735, 19.183], [9.552, 4.811, 24.579], [1.405, 6.856, 20.989], [5.248, 4.458, 16.972], [7.965, 10.341, 19.557], [6.814, 0.818, 13.598], [6.838, 9.162, 16.666], [9.206, 1.349, 18.956], [6.525, 4.536, 18.046], [5.34, 0.399, 14.272], [3.097, 6.354, 21.932], [2.49, 1.946, 16.324], [7.163, 6.662, 14.429], [7.999, 4.797, 20.963], [7.968, 8.114, 20.753], [7.924, 5.097, 14.066], [3.611, 4.704, 13.955], [6.145, 10.662, 16.924], [5.98, 8.089, 17.64], [0.359, 5.04, 20.903], [5.433, 8.184, 20.856], [0.608, 1.306, 21.065], [1.821, 10.416, 21.462], [8.524, 9.235, 17.189], [7.968, 0.983, 14.811], [-0.206, 10.481, 18.666], [7.373, 10.068, 12.338], [2.955, 8.774, 11.201], [6.646, 8.739, 14.983], [9.129, 6.06, 16.99], [4.143, 1.879, 16.145], [9.102, 6.884, 18.5], [6.005, 1.251, 20.936], [-0.14, 2.672, 18.913], [8.123, 4.543, 17.225], [6.426, 5.964, 18.967]]}, "run_times": ["melt and quench of 2 cells with the learned potential PET-MAD, 64 runs (177 atoms): 2,318 to 9,558 s each on 4 vCPUs (AMD EPYC, Intel Xeon).", "r²SCAN relaxation, 124 runs (177 atoms): 171 to 2,116 s each on 16 vCPUs (AMD EPYC, Intel Xeon).", "HSE06 single point, 3 runs (177 atoms): 938 to 993 s each on 16 vCPUs (AMD EPYC)."]}